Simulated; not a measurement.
{"formula": "Bi2Se3", "space_group": "R-3m", "property": "sound speeds, the Debye temperature, and rough estimates of the thermal conductivity", "method": {"name": "Christoffel's equation for sound, starting from the crystal as relaxed in rev-vdW-DF2", "program": "VASP 6.6.1", "run_in": "rev-vdW-DF2", "by_quantity": ["Debye temperature, longitudinal speed of sound, transverse speed of sound: rev-vdW-DF2, from the elastic constants"], "in_general": "The elastic constants, from strained cells in the ground state's own method, give the speeds and the Debye temperature. Cahill's model gives the conductivity of a glass, and Slack's formula a rough one for the crystal, with no scattering calculated and the anharmonicity guessed from Poisson's ratio. In our test on 51 measured crystals, with r²SCAN's elastic constants, Slack's was typically off by a factor of 2.6, either way. The ground state's own program gives the stresses. Our own scripts fit the elastic constants to them, and apply the published formulas."}, "values": {"longitudinal_sound_speed_of_a_polycrystal_in_km/s": 2.91, "shear_sound_speed_of_a_polycrystal_in_km/s": 1.69, "Debye_mean_of_the_sound_speeds_in_km/s": 1.82, "highest_sound_speed_in_any_direction_in_km/s": 3.5, "lowest_sound_speed_in_any_direction_in_km/s": 1.37, "acoustic_impedance_of_a_polycrystal_in_MRayl": 21.8, "Debye_temperature_from_the_elastic_constants_in_K": 176, "least_lattice_thermal_conductivity_at_300_K_by_Cahill's_model_in_W/(m_K)": 0.36, "lattice_thermal_conductivity_at_300_K_by_Slack's_formula_in_W/(m_K)": 3.7}, "structure": {"cell": {"a": 4.173, "c": 28.896}, "sites": [["Bi", "6c", 0, 0, 0.4004], ["Se", "3a", 0, 0, 0], ["Se", "6c", 0, 0, 0.2117]], "relaxed_in": "rev-vdW-DF2", "starting_structure": "a measured one from the Crystallography Open Database"}, "notes_on_the_results": {"notes": ["Sound, from the elastic constants by VASP's rev-vdW-DF2: in a polycrystal 2.91 km/s lengthwise and 1.69 in shear, from a bulk modulus of 34.6 GPa, a shear modulus of 21.5 GPa and a density of 7.49 g/cm³. Its acoustic impedance is 21.8 MRayl.", "The three waves' speeds in km/s are 3.30, 2.27 and 1.37 along a; 2.25, 1.76 and 1.76 along c. Over all directions they range from 1.37 to 3.50.", "Debye temperature: 176 K, from a mean speed of 1.82 km/s, which is over the single crystal's directions and weights the slowest waves most.", "Cahill's model gives 0.36 W/(m K) at 300 K for the conductivity that its lattice would have as a glass, which is roughly the least that it could have.", "Slack's formula gives 3.7 W/(m K) at 300 K, for 5 atoms in the primitive cell and a Grüneisen parameter of 1.47, which is only guessed from Poisson's ratio, 0.24. No scattering of phonons was calculated."]}, "run_times": {"this_calculation": ["The learned potential PET-OMat, finite-difference Hessian to precondition DFT's relaxation, 5 runs (5 atoms): 9 to 10 s each on 4 vCPUs (Intel Xeon), summing to 46 s.", "VASP, rev-vdW-DF2 relaxation in a fixed cell for the elastic constants, 5 runs (5 atoms, 16×16×16 k-mesh): from 6.1 min (2 steps) to 42 min (3 steps) on 16 vCPUs, summing to 2.7 h.", "VASP, rev-vdW-DF2 single point for the elastic constants (5 atoms, 16×16×16 k-mesh): 3.6 min on 16 vCPUs (AMD EPYC).", "Together these used 44 vCPU-hours."]}}